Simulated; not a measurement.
{"formula": "La2Au4Ga3Al", "space_group": "P-4m2", "property": "electric field gradients and quadrupole couplings", "method": {"name": "r²SCAN", "program": "dft", "known_error": "These runs use's own PAW data, which differ from the ground state's."}, "notes": ["The gradients are for atoms at rest. Vzz is the tensor's principal value of largest size. A coupling is the size of eQVzz/h, for the isotope's tabulated quadrupole moment Q (Stone, IAEA, INDC(NDS)-0833, 2021). A site's number counts its element's sites in the structure's order.", "Spin–orbit coupling is left out, which can move the gradients at and beside Au. In our tests it moved some heavy elements' by next to nothing, and Bi's in Bi₂Se₃ by over half."], "caution": "Some of these results are doubtful; see the notes after them.", "values": {"sites": {"La": {"Vzz_1e21_V_per_m2": 5.12, "asymmetry": 0.29, "isotope": "139La", "quadrupole_coupling_size_MHz": 25.5, "highest_NQR_line_MHz": 5.42}, "Au1": {"Vzz_1e21_V_per_m2": -7.34, "asymmetry": 0.0, "Vzz_axis": "along c", "isotope": "197Au", "quadrupole_coupling_size_MHz": 97.1, "highest_NQR_line_MHz": 48.5}, "Au2": {"Vzz_1e21_V_per_m2": -7.24, "asymmetry": 0.0, "Vzz_axis": "along c", "isotope": "197Au", "quadrupole_coupling_size_MHz": 95.7, "highest_NQR_line_MHz": 47.9}, "Au3": {"Vzz_1e21_V_per_m2": 4.7, "asymmetry": 0.32, "Vzz_axis": "along c (towards a neighbouring Ga)", "isotope": "197Au", "quadrupole_coupling_size_MHz": 62.1, "highest_NQR_line_MHz": 31.6}, "Ga1": {"Vzz_1e21_V_per_m2": -2.35, "asymmetry": 0.0, "isotope": "69Ga", "quadrupole_coupling_size_MHz": 9.73, "highest_NQR_line_MHz": 4.87}, "Ga2": {"Vzz_1e21_V_per_m2": 0.25, "asymmetry": 0.42, "isotope": "69Ga", "quadrupole_coupling_size_MHz": 1.05, "highest_NQR_line_MHz": 0.541}, "Al": {"Vzz_1e21_V_per_m2": -1.27, "asymmetry": 0.0, "isotope": "27Al", "quadrupole_coupling_size_MHz": 4.51, "highest_NQR_line_MHz": 1.35}}}, "structure": {"cell": {"a": 4.445, "c": 10.531}, "sites": [["La", "2g", 0, 0.5, 0.2476], ["Au", "1a", 0, 0, 0], ["Au", "1b", 0.5, 0.5, 0], ["Au", "2g", 0, 0.5, 0.6274], ["Ga", "1c", 0.5, 0.5, 0.5], ["Ga", "2g", 0, 0.5, 0.8681], ["Al", "1d", 0, 0, 0.5]], "relaxed_in": "r²SCAN", "starting_structure": "a calculated one from the Alexandria database"}, "ground_state": {"method": "r²SCAN", "program": "dft", "energy_above_hull_meV_per_atom": 3, "magnetic_order": "none"}, "notes_on_the_results": {"notes": ["By Löwdin's projections in the DFT code, Au1's d orbitals hold 9.59 electrons, and dxy + dx²−y² − (dxz + dyz)/2 − dz² is +0.02, with z along the axis of Vzz; Au2's d orbitals hold 9.58 electrons, and dxy + dx²−y² − (dxz + dyz)/2 − dz² is +0.03, with z along the axis of Vzz; Au3's d orbitals hold 9.52 electrons, and dxy + dx²−y² − (dxz + dyz)/2 − dz² is −0.01, with z along the axis of Vzz. These counts move charge from anions to cations, so they compare only between sites with like neighbours, and to about 0.03 electron. A positive imbalance makes Vzz more positive, but uneven p orbitals, which aren't counted, often outweigh it.", "The gradient at Au1, Au2 and Au3 is less sure than the known error says. Those of linear gold(I) were 11 to 38% too small, and those of square-planar gold(III) up to 1.9 mm/s off, most of all where the measured one is near zero.", "At La, Ga1, Ga2 and Al, a coarser mesh of k-points may change the gradient by up to a quarter, or by 0.04 × 10²¹ V/m² where it is small."]}, "run_times": {"this_property": ["r²SCAN single point with electric field gradients (10 atoms, 1,960 k-points): 3.3 min on 4 vCPUs (Intel Xeon).", "r²SCAN single point with electric field gradients on a coarser k-mesh as a check (10 atoms, 968 k-points): 32 s on 4 vCPUs (AMD EPYC).", "r²SCAN single point (10 atoms, 432 k-points): 40 s on 4 vCPUs (AMD EPYC).", "Together these used 18 vCPU-minutes."]}}